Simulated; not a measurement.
{"formula": "La5Sn3O", "space_group": "I4/mcm", "property": "relaxed structure and formation energy", "method": {"name": "r²SCAN", "program": "dft", "known_error": "On alloys and other crystals with few anions or none in our tests, it missed measured formation enthalpies by 0.05 eV per atom and volumes by 1.5% on average. Its competing phases and elements may have used one too. Put on one zero, their energies agreed within 0.13 meV per atom in nine of ten, but about one magnetic run in fifty ended in another state."}, "notes": ["A learned potential took the relaxation's first steps, and DFT finished it. No distortion of lower symmetry was looked for, except any that an order of spins or orbitals brings, so the crystal may be unstable against one.", "The values with spin–orbit coupling rest on a further run, with no atom moved and the spins started along c. All the others leave it out.", "The hull is built from a list of measured and predicted phases of these elements, in the same method. Most of those were relaxed by a learned potential and then loosely by DFT, which in a few left the potential's cell as it was.", "The states at the Fermi level are averaged over about 0.1 eV.", "A label such as La1 counts that element's sites, in the structure's order.", "The formation energy is relative to double hcp La, grey Sn and O₂ molecules.", "Our list of phases has no other structure of this formula, so none was compared."], "caution": "Some of these results are doubtful; see the notes after them.", "values": {"formation_energy_eV_per_atom": -1.433, "energy_above_hull_meV_per_atom": 0, "cohesive_energy_eV_per_atom": 5.02, "band_gap_eV": 0.0, "states_at_fermi_level_per_eV_per_atom": 0.47, "unenhanced_sommerfeld_coefficient_mJ_per_K2_per_mol_of_atoms": 1.1, "density_g_per_cm3": 6.38, "volume_Å3_per_atom": 30.84, "magnetic_order": "ferromagnetic", "kind_of_order_is_decided_in_this_method": true, "net_moment_μB_per_formula_unit": 0.95, "formation_energy_with_spin_orbit_eV_per_atom": -1.437, "band_gap_with_spin_orbit_eV": 0.0, "states_at_fermi_level_with_spin_orbit_per_eV_per_atom": 0.47, "dimensions_of_bonding": 3, "is_polar": false, "nearest_neighbours_Å": {"La–O": 2.38, "La–Sn": 3.34}, "neighbours": {"La1": "6 Sn (4 at 3.35 and 2 at 3.65 Å) and 8 La at 3.97 Å", "La2": "1 O at 2.38 Å, 5 Sn (1 at 3.34, 2 at 3.38 and 2 at 3.62 Å) and 6 La at 3.75 to 3.97 Å", "Sn1": "10 La (8 at 3.62 and 2 at 3.65 Å)", "Sn2": "8 La (2 at 3.34, 2 at 3.35 and 4 at 3.38 Å) and 1 Sn at 3.52 Å", "O": "4 La at 2.38 Å [OLa₄ tetrahedron, angles 104 to 112°]"}, "lowest_mixture_of_other_formulas": [{"formula": "La2SnO", "space_group": "P4/nmm", "share_of_atoms": 0.444, "formation_energy_eV_per_atom": -2.083, "structure_is_from": "Alexandria"}, {"formula": "La5Sn3", "space_group": "I4/mcm", "share_of_atoms": 0.296, "formation_energy_eV_per_atom": -0.832, "structure_is_from": "the Materials Project"}, {"formula": "La4Sn3", "space_group": "I-43d", "share_of_atoms": 0.259, "formation_energy_eV_per_atom": -0.931, "structure_is_by_analogy": true}], "energy_above_that_mixture_meV_per_atom": -20}, "structure": {"cell": {"a": 8.719, "c": 14.607}, "sites": [["La", "4c", 0, 0, 0], ["La", "16l", 0.1521, 0.6521, 0.1498], ["Sn", "4a", 0, 0, 0.25], ["Sn", "8h", 0.3571, 0.8571, 0], ["O", "4b", 0, 0.5, 0.25]], "relaxed_in": "r²SCAN", "before_relaxation": {"source": "a guess, made by putting other elements into another crystal's structure, and relaxing or resizing it with learned potentials", "space_group": "I4/mcm", "cell": {"a": 8.712, "c": 14.498}, "sites": [["La", "4c", 0, 0, 0], ["La", "16l", 0.1547, 0.6547, 0.1518], ["Sn", "4a", 0, 0, 0.25], ["Sn", "8h", 0.3587, 0.8587, 0], ["O", "4b", 0, 0.5, 0.25]]}}, "notes_on_the_results": {"notes": ["The relaxed crystal is itself among the listed phases, one built by analogy with a form of Ce₅Pb₃O.", "DFT often gives a metal weak moments that the real one lacks, so this one's may not be real."]}, "run_times": {"relaxation_and_ground_state": ["The learned potential PET-MAD, first guess at the structure, which DFT may not use (18 atoms): 11 s on 4 vCPUs (Intel Xeon).", "r²SCAN single point, 3 runs (18 atoms): from 18 s (75 k-points, light settings) to 41 s (4×4×4 k-mesh, spin-polarised, light settings) on 4 vCPUs (AMD EPYC), summing to 84 s.", "r²SCAN single point, 10 runs: from 13 s to 51 s (both of those: 18 atoms, 75 k-points, spin-polarised, light settings) on 16 vCPUs (AMD EPYC), summing to 4.6 min.", "r²SCAN relaxation, 2 runs (18 atoms, 75 k-points): 18 s (4 steps) and 39 s (spin-polarised, 6 steps) on 16 vCPUs.", "r²SCAN single point with band energies (18 atoms, 200 k-points, bands at 61 k-points, spin-polarised): 74 s on 16 vCPUs (AMD EPYC).", "r²SCAN single point with density of states (18 atoms, 32 k-points, 256-point k-mesh for the density of states, spin-polarised): 31 s on 16 vCPUs (AMD EPYC).", "r²SCAN+SOC single point with density of states (18 atoms, 32 k-points, 256-point k-mesh for the density of states): 6.6 min on 16 vCPUs (AMD EPYC).", "Together these used 3.8 vCPU-hours."]}}